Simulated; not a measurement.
{"formula": "KTaMoO6", "space_group": "P3", "property": "Bader charges", "method": {"name": "r²SCAN, with Bader's analysis of the density", "program": "our DFT code", "known_error": "In our tests on over 100 crystals, our DFT code's and VASP's mean charges of an element differed by 0.01 e in the median, and by about 0.3 e at most, in perchlorates, where our DFT code's match a calculation with all the electrons."}, "notes": ["Sites are numbered by element in the order of the structure's list, and are given only where an element's atoms differ by 0.05 e or more.", "A Bader charge is not an oxidation state: in a salt it's usually smaller, and in an alloy it also counts how the atoms share the space.", "Our own script averages the atoms' charges, and gives any maximum of the density on a bond between two like atoms of a non-metal or metalloid to those atoms.", "The values leave out spin–orbit coupling.", "The remaining notes are on the crystal's structure and ground state.", "In a wide-gap oxide of Ti, V, Nb, Ta, Mo or W, the gap in r²SCAN is typically 0 to 15% below the measured edge of absorption, by our tests."], "structure": {"cell": {"a": 5.268, "c": 5.83}, "sites": [["K", "1a", 0, 0, 0], ["Ta", "1b", "1/3", "2/3", 0.4484], ["Mo", "1c", "2/3", "1/3", 0.5342], ["O", "3d", 0.3979, 0.003, 0.6817], ["O", "3d", 0.4032, 0.3875, 0.3045]], "relaxed_in": "r²SCAN", "starting_structure": "a calculated one from the Alexandria database"}, "values": {"mean_charges_e": {"K": 0.9, "Ta": 2.94, "Mo": 2.84, "O": -1.11}, "charges_of_unlike_sites_e": {"O1": -1.07, "O2": -1.16}, "mean_basin_volumes_Å3": {"K": 20.6, "Ta": 9.6, "Mo": 8.8, "O": 16.5}}, "ground_state": {"method": "r²SCAN", "program": "our DFT code", "energy_above_hull_meV_per_atom": 70, "magnetic_order": "none"}, "run_times": {"this_property": ["Our DFT code, r²SCAN single point with Bader charges (9 atoms, 324 k-points): 37 s on 4 vCPUs (Intel Xeon)."]}}